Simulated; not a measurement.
{"formula": "KNa2FeO3", "space_group": "Pnma", "property": "surface energy and band edges", "of": {"face": "(1 1 0)", "termination": "KFeO, with Na4O4 at 0.38 Å beneath it as cut"}, "method": {"name": "r²SCAN+U (U = 2.5 eV on Fe) on a slab, with HSE06 for the band edges that are marked so", "program": "dft", "known_error": "Magnets with a gap are untested, and on ten faces of other crystals ionisation energies were on average 0.8 eV too low in r²SCAN and 0.4 eV off in HSE06, and up to 1.7 and 1.1 too low. No slab in those tests had a U."}, "notes": ["The slab was started in the crystal's magnetic order, and no other was tried at the face.", "The band edges are the crystal's own, and leave out the face's states in the gap.", "The moments are sizes, for each element's outermost atoms, however deep those lie. Each is within a sphere whose radius is about 0.4 of its atom's shortest bond, so a change in that bond at the face changes the value by that alone.", "The cut breaks 10.9 K–O (2.72 to 3.28 Å), 8.7 Na–O (2.30 to 2.77 Å) and 2.2 Fe–O (1.91 Å) bonds per nm², for the two new faces together.", "With a U, the d or f electrons at a face may have several states, and no other was sought.", "The slab is bare and stoichiometric. A learned potential (PET-OMat) chose its cut and starting positions, from which r²SCAN+U relaxed it, with its middle held. A reconstruction may have been missed.", "The remaining notes are on the crystal's structure and ground state.", "In our tests on oxides, the gap in r²SCAN with a U missed measured ones by 0.5 eV on average, and was about as often too wide as too narrow.", "r²SCAN+U can choose the wrong magnetic order, or give one to a crystal that really has none."], "values": {"surface_energy_J_per_m2": 0.72, "ionisation_energy_eV": 3.84, "electron_affinity_eV": 0.67, "ionisation_energy_hse06_eV": 4.49, "electron_affinity_hse06_eV": 0.38, "gap_at_face_eV": 1.21, "filled_surface_states_above_valence_top_eV": 0.39, "empty_surface_states_below_conduction_bottom_eV": 1.57, "tensile_surface_stress_averaged_over_directions_N_per_m": 0.1, "outer_atoms_move_out_from_slab_middle_A": {"Fe": -0.23, "K": -0.04, "O": -0.32}, "moment_within_spheres_of_topmost_atoms_μB": {"Fe": 3.52}, "their_moment_within_spheres_in_the_crystal_μB": {"Fe": 3.65}}, "structure": {"cell": {"a": 6.525, "b": 6.216, "c": 10.149}, "sites": [["K", "4c", 0.1616, 0.25, 0.4649], ["Na", "8d", 0.0104, 0.0088, 0.7691], ["Fe", "4c", 0.1691, 0.25, 0.0106], ["O", "4a", 0, 0, 0], ["O", "4c", 0.282, 0.25, 0.1785], ["O", "4c", 0.3361, 0.25, 0.8624]], "relaxed_in": "r²SCAN+U (U = 2.5 eV on Fe)", "starting_structure": "a measured one from the Crystallography Open Database", "slab": {"atoms": 140, "thickness_A": 22.5, "surface_cell": {"a": 9.01, "b": 10.15, "gamma": 90.0}}}, "ground_state": {"method": "r²SCAN+U", "program": "dft", "energy_above_hull_meV_per_atom": 0, "magnetic_order": "antiferromagnetic"}, "run_times": {"this_property": ["The learned potential PET-OMat, first guess at the structure, which DFT may not use (28 atoms): 22 s on 4 vCPUs (Intel Xeon).", "The learned potential PET-OMat, screening and relaxations of candidate slabs, 4 runs: from 85 s (at most 96 atoms, 1 face) to 5.7 min (at most 96 atoms, 9 faces) on 16 vCPUs (Intel Xeon), summing to 14 min.", "r²SCAN+U relaxation in a fixed cell, 8 runs (spin-polarised, cell with vacuum): from 40 s (56 atoms, 9 k-points, 4 steps) to 3.4 min (140 atoms, 4 k-points, 5 steps) on 16 vCPUs, summing to 12 min.", "r²SCAN+U single point, 14 runs (spin-polarised): from 16 s (28 atoms, 36 k-points) to 2.8 min (84 atoms, 8 k-points, cell with vacuum) on 16 vCPUs, summing to 15 min.", "r²SCAN+U single point (28 atoms, 32 k-points, spin-polarised): 86 s on 4 vCPUs (Intel Xeon).", "r²SCAN+U single point with band energies, 4 runs (spin-polarised, cell with vacuum): from 2.3 min (84 atoms, 8 k-points, bands at 17 k-points) to 5.2 min (140 atoms, 6 k-points, bands at 14 k-points) on 16 vCPUs (AMD EPYC), summing to 13 min.", "r²SCAN+U single point with band energies, 2 runs (28 atoms, 18 k-points, bands at 1 k-point, spin-polarised): 51 to 54 s each on 4 vCPUs (Intel Xeon).", "HSE06 single point with band energies (28 atoms, 18 k-points, bands at 4 k-points, spin-polarised): 59 s on 16 vCPUs (AMD EPYC).", "HSE06 single point, 4 runs (4 k-points, spin-polarised, cell with vacuum): from 86 s (56 atoms) to 3.4 min (84 atoms) on 16 vCPUs (AMD EPYC), summing to 9.1 min.", "Together these used 17 vCPU-hours.", "These runs were for 4 cuts of its faces together."]}}